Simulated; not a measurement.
{"material": "amorphous Ti₀.₆Y₀.₄O₁.₈ on SiGe", "family": "amorphous insulators on silicon, germanium and other cubic channels", "design": {"channel": "SiGe", "host": "Ti", "guest": "Y", "share": 0.4, "nitrogen": 0}, "what": "one periodic stack of amorphous Ti₀.₆Y₀.₄O₁.₈ and SiGe(001), with two interfaces", "formula": "Ti24Y16Ge44O88Si44", "method": "A stack is periodic, with two abrupt interfaces on SiGe(001), and has no native oxide, interlayer, hydrogen or fixed charge. The insulator has just enough extra anions to take the electrons of the faces' cut bonds. The channel is an unstrained, ordered cell of eight atoms, and not a random alloy. The insulator was melted and quenched between the faces by the learned potential PET-MAD, with every mass set to 25 u, under restraints that keep the channel whole, its back bonds free of anions, the anions apart and the film unpolarised. Then r²SCAN relaxed it for up to about eight steps at one k-point, with the channel's inner planes held, and lined up the two sides by the potentials at their atoms. The insulator's edges are medians over 6 cells of the glass alone, which PET-MAD quenched and r²SCAN relaxed. They are from PBE0 with 1/ε∞ of exact exchange, in one snapshot of PET-MAD's zero-point and 300 K vibrations. The channel's edges are HSE06's at r²SCAN's lattice, with the valence edge raised as spin–orbit coupling raises r²SCAN's. The code is our DFT code, but for the channel's lattice and spin–orbit shift and the glass's ε∞, which are VASP's.", "check_against_measurements": {"summary": "This method failed its check, against internal photoemission from one group on 12 channels and photoemission from seven groups on silicon. Between channels, a change in the insulator's conduction edge over the channel's valence edge was 0.68 eV off (root mean square), where 0.5 was allowed and predicting no change gives 0.70. A change of insulator was 0.69 eV off for electrons, against 0.64, and 0.87 for holes, against 0.92. Without silica, both were about twice as far off as predicting no change. Against internal photoemission, the conduction edges of insulators other than silica lay 0.5 eV too low on silicon, on average, and 0.5 eV too high on germanium. Barriers for holes were 0.7 eV too high on average, and Al₂O₃'s and HfO₂'s on silicon 0.9 to 2.3 eV too high. Nine of the alloy channels weren't compared, SiGe among them. The channel's gap, which the barrier for electrons subtracts, is unchecked, as are the density, the permittivity and the bonds.", "properties": {}}, "caveats": ["The potential feels no long-range field, and it sets where the ions near the interface end up, and so the interface's dipole. Melting eight pairs again in r²SCAN moved their mean barriers by up to 0.7 eV, and the standard errors leave that out.", "A stack has a gap if r²SCAN gives it over 0.3 eV at its one k-point. The others are averaged in, and the mean is unsound if they are the majority.", "By our own rule, a cell is partly crystallised if its cations' strongest Bragg peak is over half a perfect crystal's. Glassy ones have 0.15 to 0.4 of it, and some lie between.", "The hybrid's gaps of these glasses can miss those of real films by about 2 eV either way. Silica's is 9.9 eV against a measured 8.9 (Afanas'ev and Stesmans, 2000)."], "this_stack": {"electron_barrier_ev": 1.3, "hole_barrier_ev": 2.906, "r2scan_gap_at_one_k_point_ev": 0.906}, "mean_of_all_stacks": {"electron_barrier_ev": 1.137, "hole_barrier_ev": 3.067, "percent_with_a_gap": 80.0}, "partly_crystallised": false, "strongest_bragg_peak_of_the_cations": 0.283, "mean_atom_of_the_channel_faces": {"bonds_to_insulator_anions": 2.0, "bonds_to_insulator_cations": 0.062, "bonds_along_the_face": 0.0, "share_with_under_four_bonds": 0.062}, "largest_force_left_ev_angstrom": 0.054, "quench_ps": 13.8, "structure_from_learned_potential": {"lattice_angstrom": [[11.106, 0.0, 0.0], [0.0, 11.106, 0.0], [0.0, 0.0, 30.011]], "sites_fractional": [["Si", 0.0091, 0.0163, 0.4544], ["Ge", 0.2163, 0.2284, 0.4579], ["Si", 0.9645, 0.4749, 0.4679], ["Ge", 0.2625, 0.7648, 0.4605], ["Si", 0.4177, 0.9895, 0.4946], ["Ge", 0.7583, 0.2597, 0.4638], ["Si", 0.5231, 0.5247, 0.4632], ["Ge", 0.708, 0.7404, 0.4445], ["Si", 0.1039, 0.3775, 0.4171], ["Ge", 0.3841, 0.1123, 0.4242], ["Si", 0.1253, 0.8797, 0.4124], ["Ge", 0.3778, 0.6198, 0.4165], ["Si", 0.619, 0.3772, 0.4182], ["Ge", 0.8699, 0.1267, 0.4132], ["Si", 0.5925, 0.9008, 0.4166], ["Ge", 0.8778, 0.6231, 0.4174], ["Si", 0.998, 0.2493, 0.3688], ["Ge", 0.2542, 0.0049, 0.37], ["Si", 0.0037, 0.7483, 0.3704], ["Ge", 0.2419, 0.4979, 0.372], ["Si", 0.5006, 0.2454, 0.3738], ["Ge", 0.741, 0.9955, 0.3699], ["Si", 0.502, 0.7494, 0.3704], ["Ge", 0.7458, 0.4977, 0.3703], ["Si", 0.1223, 0.125, 0.3238], ["Ge", 0.3778, 0.375, 0.3238], ["Si", 0.1223, 0.625, 0.3238], ["Ge", 0.3778, 0.875, 0.3238], ["Si", 0.6223, 0.125, 0.3238], ["Ge", 0.8778, 0.375, 0.3238], ["Si", 0.6223, 0.625, 0.3238], ["Ge", 0.8778, 0.875, 0.3238], ["Si", 0.0027, 0.0, 0.2776], ["Ge", 0.2472, 0.25, 0.2776], ["Si", 0.0027, 0.5, 0.2776], ["Ge", 0.2472, 0.75, 0.2776], ["Si", 0.5027, 0.0, 0.2776], ["Ge", 0.7472, 0.25, 0.2776], ["Si", 0.5027, 0.5, 0.2776], ["Ge", 0.7472, 0.75, 0.2776], ["Si", 0.1223, 0.375, 0.2313], ["Ge", 0.3778, 0.125, 0.2313], ["Si", 0.1223, 0.875, 0.2313], ["Ge", 0.3778, 0.625, 0.2313], ["Si", 0.6223, 0.375, 0.2313], ["Ge", 0.8778, 0.125, 0.2313], ["Si", 0.6223, 0.875, 0.2313], ["Ge", 0.8778, 0.625, 0.2313], ["Si", 0.0027, 0.25, 0.185], ["Ge", 0.2472, 0.0, 0.185], ["Si", 0.0027, 0.75, 0.185], ["Ge", 0.2472, 0.5, 0.185], ["Si", 0.5027, 0.25, 0.185], ["Ge", 0.7472, 0.0, 0.185], ["Si", 0.5027, 0.75, 0.185], ["Ge", 0.7472, 0.5, 0.185], ["Si", 0.1223, 0.125, 0.1388], ["Ge", 0.3778, 0.375, 0.1388], ["Si", 0.1223, 0.625, 0.1388], ["Ge", 0.3778, 0.875, 0.1388], ["Si", 0.6223, 0.125, 0.1388], ["Ge", 0.8778, 0.375, 0.1388], ["Si", 0.6223, 0.625, 0.1388], ["Ge", 0.8778, 0.875, 0.1388], ["Si", 0.0079, 0.9964, 0.0921], ["Ge", 0.2539, 0.246, 0.0908], ["Si", 0.0032, 0.5029, 0.0907], ["Ge", 0.2414, 0.7554, 0.0939], ["Si", 0.5089, 0.9965, 0.093], ["Ge", 0.7427, 0.2525, 0.0952], ["Si", 0.5048, 0.5004, 0.0923], ["Ge", 0.751, 0.7467, 0.0886], ["Si", 0.1216, 0.3695, 0.0469], ["Ge", 0.402, 0.1301, 0.046], ["Si", 0.1329, 0.8825, 0.0422], ["Ge", 0.3684, 0.624, 0.0518], ["Si", 0.6312, 0.3806, 0.0461], ["Ge", 0.8725, 0.1218, 0.054], ["Si", 0.6176, 0.8697, 0.0437], ["Ge", 0.8938, 0.6355, 0.0387], ["Si", 0.9756, 0.2561, 0.0088], ["Ge", 0.2833, 0.0015, 0.9986], ["Si", 0.0487, 0.74, 0.9915], ["Ge", 0.2371, 0.5105, 0.0027], ["Si", 0.5482, 0.2348, 0.9984], ["Ge", 0.7431, 0.0131, 0.0021], ["Si", 0.4617, 0.7624, 0.0045], ["Ge", 0.7801, 0.4782, 0.9975], ["Ti", 0.558, 0.9185, 0.7331], ["Ti", 0.8149, 0.8915, 0.7959], ["O", 0.4577, 0.8673, 0.7797], ["O", 0.0039, 0.5232, 0.5167], ["O", 0.3692, 0.6365, 0.8122], ["O", 0.3245, 0.2903, 0.6007], ["O", 0.3078, 0.2186, 0.7092], ["O", 0.8862, 0.3785, 0.6777], ["O", 0.2571, 0.0966, 0.9543], ["O", 0.5498, 0.0159, 0.5135], ["Ti", 0.003, 0.6333, 0.79], ["Y", 0.9732, 0.4264, 0.8839], ["O", 0.1426, 0.4592, 0.6914], ["Y", 0.6982, 0.2768, 0.9029], ["O", 0.4771, 0.5258, 0.6378], ["O", 0.2316, 0.8137, 0.7117], ["Y", 0.5658, 0.7301, 0.8181], ["O", 0.5191, 0.7697, 0.6883], ["O", 0.1312, 0.0991, 0.5742], ["O", 0.2069, 0.9921, 0.7852], ["O", 0.0428, 0.1913, 0.7352], ["Ti", 0.378, 0.6224, 0.6049], ["O", 0.4188, 0.7806, 0.8761], ["O", 0.6676, 0.9046, 0.8301], ["O", 0.3801, 0.5454, 0.713], ["O", 0.4138, 0.008, 0.7077], ["O", 0.8255, 0.2984, 0.7689], ["Y", 0.1992, 0.0527, 0.7087], ["O", 0.2794, 0.0293, 0.6349], ["O", 0.8947, 0.0127, 0.6044], ["O", 0.1882, 0.7458, 0.5128], ["Ti", 0.3646, 0.3722, 0.543], ["O", 0.6666, 0.7684, 0.903], ["O", 0.9131, 0.6244, 0.8948], ["O", 0.0944, 0.0477, 0.8777], ["O", 0.7272, 0.096, 0.8723], ["O", 0.6612, 0.1472, 0.9834], ["Ti", 0.5398, 0.6112, 0.6939], ["O", 0.8919, 0.3599, 0.985], ["O", 0.093, 0.7375, 0.8403], ["O", 0.4906, 0.261, 0.5416], ["Y", 0.1206, 0.9301, 0.5364], ["O", 0.8041, 0.1492, 0.6843], ["O", 0.339, 0.1482, 0.8603], ["O", 0.0522, 0.9997, 0.6628], ["O", 0.0086, 0.4833, 0.6016], ["Y", 0.116, 0.6255, 0.5669], ["O", 0.3916, 0.8543, 0.4772], ["O", 0.9624, 0.9387, 0.4958], ["Ti", 0.8828, 0.1717, 0.7411], ["O", 0.1223, 0.3062, 0.9132], ["O", 0.5655, 0.5669, 0.8744], ["O", 0.9014, 0.2443, 0.8983], ["Ti", 0.5956, 0.1446, 0.5522], ["O", 0.5572, 0.9783, 0.9068], ["O", 0.795, 0.9601, 0.9506], ["O", 0.0187, 0.1495, 0.9756], ["O", 0.0992, 0.2421, 0.6491], ["Y", 0.3409, 0.3758, 0.6695], ["Ti", 0.1626, 0.6773, 0.6932], ["Ti", 0.0287, 0.3912, 0.654], ["O", 0.8613, 0.0329, 0.7753], ["O", 0.6932, 0.5588, 0.6835], ["Ti", 0.4215, 0.3079, 0.8248], ["O", 0.762, 0.4271, 0.5859], ["O", 0.0132, 0.7271, 0.6764], ["O", 0.2958, 0.5245, 0.5645], ["Ti", 0.3148, 0.1207, 0.5884], ["O", 0.5702, 0.6046, 0.7572], ["O", 0.5084, 0.2867, 0.9506], ["Y", 0.32, 0.2664, 0.9231], ["O", 0.8667, 0.3733, 0.4883], ["O", 0.3091, 0.4644, 0.9538], ["O", 0.719, 0.1968, 0.5145], ["O", 0.4239, 0.1786, 0.7836], ["O", 0.3892, 0.8767, 0.9792], ["O", 0.8913, 0.5611, 0.7538], ["O", 0.9354, 0.2582, 0.5837], ["Ti", 0.4662, 0.1647, 0.7249], ["Ti", 0.7357, 0.947, 0.8926], ["O", 0.048, 0.807, 0.5878], ["O", 0.0261, 0.805, 0.9441], ["Y", 0.5394, 0.0626, 0.8324], ["Ti", 0.5153, 0.8258, 0.9192], ["Ti", 0.4118, 0.5194, 0.7727], ["O", 0.6863, 0.1569, 0.6068], ["O", 0.8779, 0.8761, 0.8611], ["Ti", 0.7525, 0.0376, 0.6449], ["O", 0.3532, 0.3997, 0.8692], ["O", 0.3037, 0.3971, 0.781], ["Ti", 0.1944, 0.1008, 0.8327], ["O", 0.1091, 0.1123, 0.4757], ["O", 0.8215, 0.8633, 0.6606], ["Y", 0.2574, 0.7996, 0.7869], ["O", 0.1407, 0.6355, 0.7565], ["O", 0.7015, 0.8294, 0.7507], ["O", 0.6171, 0.9769, 0.6685], ["O", 0.6234, 0.6287, 0.4747], ["Y", 0.114, 0.3658, 0.7661], ["O", 0.5998, 0.0647, 0.7547], ["O", 0.2527, 0.3029, 0.5095], ["O", 0.127, 0.2376, 0.8193], ["Y", 0.4447, 0.9156, 0.639], ["Ti", 0.9727, 0.876, 0.6377], ["Y", 0.821, 0.7076, 0.7093], ["Ti", 0.9865, 0.7683, 0.885], ["Y", 0.7301, 0.4645, 0.7877], ["O", 0.138, 0.6266, 0.9806], ["Ti", 0.7245, 0.5901, 0.8847], ["O", 0.7313, 0.4888, 0.9418], ["O", 0.5289, 0.4105, 0.7946], ["O", 0.7752, 0.4304, 0.8603], ["Y", 0.708, 0.3415, 0.6509], ["O", 0.0312, 0.4862, 0.8196], ["O", 0.5553, 0.2505, 0.8553], ["Ti", 0.0176, 0.1342, 0.6129], ["O", 0.3106, 0.0243, 0.5299], ["O", 0.7473, 0.6432, 0.8266], ["O", 0.4606, 0.4715, 0.5065], ["O", 0.4297, 0.765, 0.5916], ["Ti", 0.0373, 0.1676, 0.9147], ["O", 0.2345, 0.6487, 0.6363], ["O", 0.471, 0.069, 0.593], ["O", 0.9268, 0.7844, 0.7733], ["Ti", 0.8981, 0.4016, 0.5605], ["O", 0.5307, 0.2903, 0.6898], ["O", 0.4905, 0.6852, 0.9595], ["Y", 0.3849, 0.5761, 0.8963]]}, "structure_after_r2scan": {"lattice_angstrom": [[11.106, 0.0, 0.0], [0.0, 11.106, 0.0], [0.0, 0.0, 30.011]], "sites_fractional": [["Si", 0.0077, 0.0186, 0.4538], ["Ge", 0.2113, 0.2335, 0.4574], ["Si", 0.963, 0.4782, 0.4673], ["Ge", 0.26, 0.7729, 0.4604], ["Si", 0.4136, 0.9989, 0.4926], ["Ge", 0.7569, 0.2646, 0.4636], ["Si", 0.5173, 0.5265, 0.4619], ["Ge", 0.7027, 0.7402, 0.4435], ["Si", 0.101, 0.3799, 0.4168], ["Ge", 0.3768, 0.1205, 0.4246], ["Si", 0.1224, 0.8821, 0.4119], ["Ge", 0.3724, 0.6249, 0.4168], ["Si", 0.6169, 0.3788, 0.4185], ["Ge", 0.8664, 0.1295, 0.4139], ["Si", 0.5923, 0.8999, 0.4147], ["Ge", 0.8773, 0.6282, 0.4187], ["Si", 0.9964, 0.2488, 0.3686], ["Ge", 0.2541, 0.0055, 0.3699], ["Si", 0.0032, 0.7487, 0.3699], ["Ge", 0.2416, 0.4982, 0.3714], ["Si", 0.5, 0.2456, 0.3736], ["Ge", 0.7424, 0.9951, 0.3691], ["Si", 0.5, 0.7488, 0.3697], ["Ge", 0.7464, 0.4987, 0.3706], ["Si", 0.1223, 0.125, 0.3238], ["Ge", 0.3778, 0.375, 0.3238], ["Si", 0.1223, 0.625, 0.3238], ["Ge", 0.3778, 0.875, 0.3238], ["Si", 0.6223, 0.125, 0.3238], ["Ge", 0.8778, 0.375, 0.3238], ["Si", 0.6223, 0.625, 0.3238], ["Ge", 0.8778, 0.875, 0.3238], ["Si", 0.0027, 0.0, 0.2776], ["Ge", 0.2472, 0.25, 0.2776], ["Si", 0.0027, 0.5, 0.2776], ["Ge", 0.2472, 0.75, 0.2776], ["Si", 0.5027, 0.0, 0.2776], ["Ge", 0.7472, 0.25, 0.2776], ["Si", 0.5027, 0.5, 0.2776], ["Ge", 0.7472, 0.75, 0.2776], ["Si", 0.1223, 0.375, 0.2313], ["Ge", 0.3778, 0.125, 0.2313], ["Si", 0.1223, 0.875, 0.2313], ["Ge", 0.3778, 0.625, 0.2313], ["Si", 0.6223, 0.375, 0.2313], ["Ge", 0.8778, 0.125, 0.2313], ["Si", 0.6223, 0.875, 0.2313], ["Ge", 0.8778, 0.625, 0.2313], ["Si", 0.0027, 0.25, 0.185], ["Ge", 0.2472, 0.0, 0.185], ["Si", 0.0027, 0.75, 0.185], ["Ge", 0.2472, 0.5, 0.185], ["Si", 0.5027, 0.25, 0.185], ["Ge", 0.7472, 0.0, 0.185], ["Si", 0.5027, 0.75, 0.185], ["Ge", 0.7472, 0.5, 0.185], ["Si", 0.1223, 0.125, 0.1388], ["Ge", 0.3778, 0.375, 0.1388], ["Si", 0.1223, 0.625, 0.1388], ["Ge", 0.3778, 0.875, 0.1388], ["Si", 0.6223, 0.125, 0.1388], ["Ge", 0.8778, 0.375, 0.1388], ["Si", 0.6223, 0.625, 0.1388], ["Ge", 0.8778, 0.875, 0.1388], ["Si", 0.0059, 0.9976, 0.092], ["Ge", 0.2525, 0.2476, 0.0914], ["Si", 0.0015, 0.5038, 0.0908], ["Ge", 0.2408, 0.7558, 0.0937], ["Si", 0.5067, 0.9982, 0.0931], ["Ge", 0.7421, 0.252, 0.0951], ["Si", 0.5038, 0.5009, 0.0925], ["Ge", 0.7504, 0.7474, 0.0889], ["Si", 0.1199, 0.37, 0.0469], ["Ge", 0.3974, 0.1309, 0.0459], ["Si", 0.1304, 0.8829, 0.0416], ["Ge", 0.368, 0.6235, 0.0513], ["Si", 0.6281, 0.3794, 0.046], ["Ge", 0.8704, 0.1218, 0.0527], ["Si", 0.6158, 0.8701, 0.0439], ["Ge", 0.8901, 0.6347, 0.0381], ["Si", 0.9738, 0.258, 0.0081], ["Ge", 0.2815, 0.0007, 0.9984], ["Si", 0.0454, 0.7388, 0.9924], ["Ge", 0.2342, 0.5111, 0.0029], ["Si", 0.5426, 0.2357, 0.9988], ["Ge", 0.7371, 0.0146, 0.0017], ["Si", 0.4605, 0.7625, 0.0045], ["Ge", 0.7767, 0.4762, 0.9978], ["Ti", 0.5505, 0.9123, 0.7327], ["Ti", 0.8076, 0.8874, 0.7951], ["O", 0.4513, 0.8636, 0.7796], ["O", 0.006, 0.525, 0.516], ["O", 0.3615, 0.6322, 0.8113], ["O", 0.3246, 0.29, 0.6003], ["O", 0.3084, 0.2108, 0.7068], ["O", 0.8859, 0.3817, 0.6775], ["O", 0.2571, 0.0906, 0.9524], ["O", 0.5464, 0.025, 0.5115], ["Ti", 0.9934, 0.6294, 0.7905], ["Y", 0.9612, 0.4237, 0.8851], ["O", 0.138, 0.4643, 0.6891], ["Y", 0.6862, 0.2706, 0.9034], ["O", 0.4707, 0.5236, 0.6379], ["O", 0.224, 0.8081, 0.7136], ["Y", 0.558, 0.7253, 0.8186], ["O", 0.5144, 0.7662, 0.6874], ["O", 0.1272, 0.1074, 0.5745], ["O", 0.2022, 0.9882, 0.7849], ["O", 0.0377, 0.1874, 0.7342], ["Ti", 0.3737, 0.623, 0.6055], ["O", 0.4081, 0.7757, 0.8754], ["O", 0.6606, 0.901, 0.8287], ["O", 0.3749, 0.541, 0.7126], ["O", 0.4107, 0.0008, 0.7062], ["O", 0.8283, 0.2985, 0.7693], ["Y", 0.2004, 0.0449, 0.7093], ["O", 0.2778, 0.0219, 0.6323], ["O", 0.895, 0.0166, 0.6051], ["O", 0.1873, 0.753, 0.5132], ["Ti", 0.3625, 0.3748, 0.5429], ["O", 0.6548, 0.7681, 0.9013], ["O", 0.9025, 0.6221, 0.8948], ["O", 0.0851, 0.0453, 0.8767], ["O", 0.7178, 0.093, 0.8705], ["O", 0.6553, 0.1486, 0.9824], ["Ti", 0.5343, 0.6071, 0.6941], ["O", 0.8908, 0.3612, 0.9836], ["O", 0.0834, 0.7328, 0.8412], ["O", 0.4924, 0.2668, 0.5412], ["Y", 0.117, 0.9364, 0.537], ["O", 0.8021, 0.1505, 0.6845], ["O", 0.3286, 0.1498, 0.8578], ["O", 0.0522, 0.001, 0.663], ["O", 0.0022, 0.4935, 0.6011], ["Y", 0.114, 0.6304, 0.566], ["O", 0.3893, 0.8616, 0.4765], ["O", 0.9618, 0.9428, 0.4959], ["Ti", 0.8796, 0.1685, 0.7416], ["O", 0.1132, 0.3027, 0.9104], ["O", 0.5563, 0.5651, 0.8739], ["O", 0.8898, 0.2414, 0.8985], ["Ti", 0.5954, 0.1487, 0.5514], ["O", 0.5458, 0.9774, 0.9043], ["O", 0.7848, 0.961, 0.9493], ["O", 0.0189, 0.1527, 0.9747], ["O", 0.104, 0.2461, 0.6502], ["Y", 0.3334, 0.372, 0.6691], ["Ti", 0.1554, 0.6722, 0.6931], ["Ti", 0.025, 0.3928, 0.6513], ["O", 0.8556, 0.0291, 0.7752], ["O", 0.6874, 0.5545, 0.683], ["Ti", 0.4099, 0.3031, 0.8239], ["O", 0.7589, 0.4328, 0.5851], ["O", 0.0085, 0.7259, 0.6758], ["O", 0.2901, 0.5247, 0.5655], ["Ti", 0.3148, 0.1208, 0.5877], ["O", 0.5637, 0.6006, 0.7573], ["O", 0.4997, 0.2859, 0.9509], ["Y", 0.3119, 0.2636, 0.9225], ["O", 0.8659, 0.3769, 0.488], ["O", 0.2997, 0.4617, 0.9529], ["O", 0.7216, 0.2011, 0.5149], ["O", 0.421, 0.1755, 0.7815], ["O", 0.3879, 0.8764, 0.9792], ["O", 0.8824, 0.5579, 0.7537], ["O", 0.9343, 0.2691, 0.59], ["Ti", 0.4661, 0.1603, 0.7231], ["Ti", 0.7261, 0.9439, 0.8916], ["O", 0.0439, 0.8109, 0.5875], ["O", 0.018, 0.8018, 0.9446], ["Y", 0.5336, 0.0605, 0.8306], ["Ti", 0.504, 0.8259, 0.9182], ["Ti", 0.4042, 0.5138, 0.7722], ["O", 0.6855, 0.1599, 0.6068], ["O", 0.8683, 0.8715, 0.8609], ["Ti", 0.7505, 0.0397, 0.6446], ["O", 0.3446, 0.3979, 0.8682], ["O", 0.2935, 0.3924, 0.7792], ["Ti", 0.1839, 0.0983, 0.8319], ["O", 0.1092, 0.1134, 0.475], ["O", 0.8189, 0.8639, 0.6602], ["Y", 0.2483, 0.7935, 0.7879], ["O", 0.1303, 0.6298, 0.7569], ["O", 0.6969, 0.8252, 0.7494], ["O", 0.6152, 0.977, 0.6673], ["O", 0.621, 0.6271, 0.4734], ["Y", 0.0997, 0.3656, 0.7655], ["O", 0.5954, 0.0589, 0.7534], ["O", 0.2518, 0.303, 0.5097], ["O", 0.1168, 0.2338, 0.8169], ["Y", 0.4458, 0.9142, 0.6369], ["Ti", 0.9701, 0.8777, 0.6376], ["Y", 0.8167, 0.7047, 0.7082], ["Ti", 0.9767, 0.7653, 0.8858], ["Y", 0.7226, 0.4606, 0.7881], ["O", 0.1372, 0.6283, 0.9803], ["Ti", 0.7151, 0.5842, 0.8852], ["O", 0.725, 0.4873, 0.9421], ["O", 0.5208, 0.4048, 0.7937], ["O", 0.7635, 0.4261, 0.8608], ["Y", 0.7078, 0.3432, 0.6505], ["O", 0.0197, 0.4823, 0.8204], ["O", 0.5441, 0.2475, 0.8554], ["Ti", 0.019, 0.1366, 0.6156], ["O", 0.3081, 0.0304, 0.5293], ["O", 0.7396, 0.6383, 0.8267], ["O", 0.4543, 0.4762, 0.5059], ["O", 0.4291, 0.7632, 0.5902], ["Ti", 0.0269, 0.1653, 0.9137], ["O", 0.2309, 0.6553, 0.6359], ["O", 0.4715, 0.0713, 0.5922], ["O", 0.9207, 0.7808, 0.7728], ["Ti", 0.8961, 0.4058, 0.5611], ["O", 0.5308, 0.2874, 0.6895], ["O", 0.4868, 0.6859, 0.9591], ["Y", 0.3757, 0.5729, 0.8962]]}, "definitions": "The barrier for holes is the channel's valence edge less the insulator's, and that for electrons is the insulator's conduction edge less the channel's. By our own rule, the glass's valence edge passes over one filled level for every 20 anions, which in oxides usually puts it 0.2 to 0.7 eV under the highest, and with nitrogen can put it further. Its conduction edge passes over up to as many empty levels that are spread over fewer than ten atoms.", "run_times": ["r²SCAN and HSE06 on the channel's crystal in our DFT code (8 atoms): 40 s on 16 vCPUs (AMD EPYC).", "melt, quench and vibrations of the glass with PET-MAD, 6 runs (98 atoms): 1,936 to 2,183 s each on 4 vCPUs (AMD EPYC).", "r²SCAN relaxation of the glass in our DFT code, 6 runs (98 atoms): 217 to 572 s each on 16 vCPUs (AMD EPYC, Intel Xeon).", "levels of the glass in our DFT code, once with HSE06 and twice with dielectric-dependent PBE0, 6 runs (98 atoms): 278 to 451 s each on 16 vCPUs (AMD EPYC).", "melt and quench of the insulator on the channel with PET-MAD, 10 runs (216 atoms): 794 to 1,405 s each on 16 vCPUs (AMD EPYC).", "r²SCAN relaxation of the stack in our DFT code, 10 runs (216 atoms): 167 to 406 s each on 16 vCPUs (AMD EPYC, Intel Xeon)."]}